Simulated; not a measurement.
{"formula": "Bi2CdS4", "space_group": "C2/m", "property": "the gap, split-off energies, and Rashba and valley splittings of an insulator", "method": {"name": "a study of the band edges with spin–orbit coupling, starting from the crystal as relaxed in r²SCAN+rVV10", "program": "dft", "settings": {"functional": "r2SCAN"}, "run_in": "r²SCAN with spin–orbit coupling", "as_run": ["The DFT code calculated the crystal again in r²SCAN with spin–orbit coupling, self-consistently and with no atom moved."], "in_general": "The DFT code finds the band edges self-consistently with spin–orbit coupling, on the ground state's structure. A Rashba or other linear coefficient is half the slope at which the spins' branches part, from where time reversal joins them. In r²SCAN, split-off energies lie typically 5% under the measurements in Carrier and Wei (arXiv:cond-mat/0403409). One giant Rashba splitting matches Sakano's photoemission (arXiv:1205.3005). The gaps are too narrow. The DFT code gives the levels and spins. Our own scripts take their differences and slopes, and take the crystal field out of a split-off energy by Hopfield's model."}, "notes": ["The DFT code calculated the crystal again in r²SCAN with spin–orbit coupling, self-consistently and with no atom moved.", "The crystal has an inversion, which with time reversal keeps every level twofold, so no band's spins are split."], "structure": {"cell": {"a": 13.032, "b": 3.976, "c": 14.695, "beta": 116.31}, "sites": [["Bi", "4i", 0.2157, 0, 0.3683], ["Bi", "4i", 0.3485, 0, 0.1414], ["Cd", "2a", 0, 0, 0], ["Cd", "2c", 0, 0, 0.5], ["S", "4i", 0.0054, 0, 0.1762], ["S", "4i", 0.1761, 0, 0.6828], ["S", "4i", 0.3348, 0, 0.9573], ["S", "4i", 0.3933, 0, 0.5565]], "relaxed_in": "r²SCAN+rVV10", "starting_structure": "a calculated one from the Open Quantum Materials Database"}, "values": {"band_gap_with_spin–orbit_coupling_in_r²SCAN_in_eV": 1.19, "split-off_energy_of_the_valence_edge_in_r²SCAN_in_eV": null, "spin_splitting_at_the_valence_edge_in_r²SCAN_in_meV": 0, "linear_coefficient_of_the_valence_edge's_spin_splitting_in_r²SCAN_in_eV_Å": 0, "share_of_Rashba's_pattern_in_the_valence_edge's_spins_in_r²SCAN_in_%": 0, "share_of_the_valence_edge's_spins_on_one_axis_in_r²SCAN_in_%": null, "overall_share_of_the_valence_edge's_spins_on_one_axis_in_r²SCAN_in_%": null, "split-off_energy_of_the_conduction_edge_in_r²SCAN_in_eV": null, "spin_splitting_at_the_conduction_edge_in_r²SCAN_in_meV": 0, "linear_coefficient_of_the_conduction_edge's_spin_splitting_in_r²SCAN_in_eV_Å": 0, "share_of_Rashba's_pattern_in_the_conduction_edge's_spins_in_r²SCAN_in_%": 0, "share_of_the_conduction_edge's_spins_on_one_axis_in_r²SCAN_in_%": null, "overall_share_of_the_conduction_edge's_spins_on_one_axis_in_r²SCAN_in_%": null, "valley_splitting_of_the_valence_edge_in_r²SCAN_in_meV": 0}, "notes_on_the_results": {"notes": ["Band gap with the coupling: 1.19 eV, indirect, from a point near k = (0.01, 0.19, 0.01) to a point near k = (0.71, 0, 0.02), against 1.65 eV without it. Here k is in the reciprocal axes of the conventional cell.", "Without the coupling, neither edge is a threefold level that lies clear of the other bands, so no split-off energy is given."]}, "run_times": {"this_calculation": ["r²SCAN single point (14 atoms, 36 k-points): 8 s on 4 vCPUs (AMD EPYC).", "r²SCAN single point (14 atoms, 144 k-points): 6 s on 16 vCPUs (AMD EPYC).", "r²SCAN single point with band energies, 2 runs (14 atoms, 36 k-points): 6 s (bands at 49 k-points) and 9 s (bands at 100 k-points) on 16 vCPUs (AMD EPYC).", "r²SCAN single point with band energies (14 atoms, 36 k-points, bands at 30 k-points): 10 s on 4 vCPUs (AMD EPYC).", "r²SCAN+SOC single point with band energies (14 atoms, 36 k-points, with a search for the band edges over many further k-points): 12 s on 16 vCPUs (AMD EPYC).", "Together these used 10 vCPU-minutes."]}}